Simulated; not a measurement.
{"formula": "AgTa4S8", "space_group": "P6_3/mmc", "property": "band gap", "method": {"name": "HSE06, without phonons or spin–orbit coupling, but for the values that name the coupling", "program": "dft", "known_error": "In our tests HSE06 closed several narrow gaps, of up to 0.3 eV, and an optical one of 0.75 eV. A zero can also be false where the real crystal has a lower symmetry."}, "notes": ["The calculation keeps the crystal's symmetry, so it could miss a gap that needs orbitals or charges to order, or atoms to pair."], "values": {"band_gap_eV": 0.0, "band_gap_with_spin_orbit_eV": 0.0}, "structure": {"cell": {"a": 6.705, "c": 13.33}, "sites": [["Ag", "2a", 0, 0, 0], ["Ta", "2b", 0, 0, 0.25], ["Ta", "6h", 0.4921, 0.9842, 0.25], ["S", "4f", "1/3", "2/3", 0.1287], ["S", "12k", 0.1701, 0.3402, 0.6359]], "relaxed_in": "r²SCAN", "starting_structure": "a guess, made by putting other elements into another crystal's structure, and relaxing or resizing it with learned potentials"}, "ground_state": {"method": "r²SCAN", "program": "dft", "energy_above_hull_meV_per_atom": 0, "band_gap_eV": 0.0, "band_gap_with_spin_orbit_eV": 0.0, "magnetic_order": "none"}, "notes_on_the_results": {"notes": ["When HSE06 is made self-consistent with spin–orbit coupling, there is still no gap."]}, "run_times": {"this_property": ["HSE06 single point with band energies (26 atoms, 32 k-points, bands at 4 k-points): 68 s on 16 vCPUs (AMD EPYC).", "HSE06 single point (26 atoms, 32 k-points): 33 s on 16 vCPUs (AMD EPYC).", "r²SCAN+SOC single point with band energies (26 atoms, 75 k-points, with a search for the band edges over many further k-points): 39 s on 16 vCPUs (AMD EPYC).", "HSE06+SOC single point with band energies (26 atoms, 32 k-points, bands at 2 k-points): 11 min on 16 vCPUs (AMD EPYC).", "Together these used 3.5 vCPU-hours."]}}